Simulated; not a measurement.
{"property": "adsorption energy", "adsorbate": "NH3", "adsorbate_name": "ammonia", "adsorbate_formula": "H3N", "surface": "α-quartz SiO₂(0001) with 9.7 geminal silanols per nm²", "series": ["Adsorption of the hydrides of C, N, O and F on α-quartz SiO₂(0001) with 9.7 geminal silanols per nm², changing the element", "Adsorption of the hydrides of group 15 on α-quartz SiO₂(0001) with 9.7 geminal silanols per nm², changing the element", "Adsorption of ammonia and the methylamines on α-quartz SiO₂(0001) with 9.7 geminal silanols per nm², changing the number of methyl groups", "Adsorption of ammonia and the primary amines, RNH2, on α-quartz SiO₂(0001) with 9.7 geminal silanols per nm², changing the group R", "Adsorption of NHx on α-quartz SiO₂(0001) with 9.7 geminal silanols per nm², changing the number of H", "Adsorption of NH3 on hydroxylated SiO₂, changing its form and face", "Adsorption of NH3 on α-quartz SiO₂(0001), changing how the surface is ended"], "definition": "The energy of the slab with one adsorbate, less those of the relaxed clean slab and the free adsorbate, so that a negative one means binding. It has no zero-point, thermal or spin–orbit term.", "method": "Plane-wave PAW DFT, with a dipole correction and Gaussian smearing of 0.01 eV, extrapolated to none. r²SCAN+rVV10 relaxed the slabs at a cutoff of 570 eV with the Γ point. rev-vdW-DF2, RPBE-D3, HSE06-D3 and ωB97M-V are self-consistent single points on those structures, at 510 eV (570 for ωB97M-V). D3 is the dftd3 library's, with zero damping for RPBE and Becke–Johnson damping for HSE06. The free adsorbate is in a box, at Γ. The DFT code's cutoffs are the middle of a smooth edge, and its single points have its search for lower electronic states. The slab's runs have no spin, and that with the adsorbate was tested for a magnetic state.", "slab": "The slab was cut from the bulk crystal, with five planes of Si. Its lowest layers are held at the bulk's places, and their cut bonds are capped with OH. Its top was annealed with the learned potential PET-MAD-S 1.6, and r²SCAN+rVV10 then chose among several forms. Its cell has 35 Si, 84 O and 28 H, and one adsorbate on one side, which is 0.70 per nm².", "search": "The learned potential PET-MAD with D3 and another learned potential proposed poses from 208 starts and 72 further moves. DFT took a few steps in 10 trials, and went on to relax 4. The search was for the whole molecule, and didn't look for its reactions, whose products may lie much lower. Starts were put in contact, so a barrier may lie between the gas and a structure here.", "known_errors": "Against 14 measured energies of small molecules on hydroxylated silica, r²SCAN+rVV10 failed our check. It missed them by 0.51 eV on average (95% of their mean), mostly binding too strongly, and changes between like cases by 0.30 eV (326%). The other methods' errors in the energies were 83% in rev-vdW-DF2, 78% in RPBE-D3, 101% in HSE06-D3 and 93% in ωB97M-V. All but one of those cases set a powder against the best site of a small patch of glass, which has deep hollows and strained Si. They leave out additions across a Si–O bond, by a rule made after the first results. On quartz, the one crystal, r²SCAN+rVV10's error was 5%. In 76 adsorptions of molecules on silicon and, less often, its oxide and nitride, mostly weak ones, the mean differences from our values corrected to CCSD(T) were 8% (0.05 eV) for r²SCAN+rVV10, 10% for rev-vdW-DF2, 12% for ωB97M-V, 15% for RPBE-D3 and 17% for HSE06-D3. In 70 random cases, two searches that were at least as thorough as this one differed by over 0.05 eV in five (by up to 1.2 eV, or about 50%), and in a sixth only one of them found a minimum with the molecule whole. So a lower structure is missed in a few per cent or more. In 25 cases, 1.3 to 2 times the area moved the energy by 0.02 eV on average (1%), and 0.19 at most. In 27 cases on nine crystalline faces, a slab half as thick again moved it by 0.01 eV on average (1%) and 0.08 at most, but on rutile TiO₂(110) the thickness moved it by up to 0.3 eV (12%).", "adsorption_energy_eV": {"r²SCAN+rVV10": -0.59, "rev-vdW-DF2": -0.58, "RPBE-D3": -0.49, "HSE06-D3": -0.6, "ωB97M-V": -0.48}, "agreement": "The 5 functionals agree on the sign. They span 0.12 eV, or 20% of r²SCAN+rVV10's value.", "log10_of_the_desorption_rate_per_s": {"about": "Only an estimate, which takes the binding energy for the barrier. Its prefactor of 1e15 per second is assumed, and could be off by two or three powers of ten. Each 0.1 eV of error in the energy is about another, and r²SCAN+rVV10 mostly binds too strongly, so the true rate is probably higher, and may lie outside the range. A reaction may come first.", "150 °C": {"r²SCAN+rVV10": 8, "range_over_the_functionals": [8, 9]}, "300 °C": {"r²SCAN+rVV10": 10, "range_over_the_functionals": [10, 11]}}, "in_r²SCAN+rVV10": {"geometry": {"about": "A bond here is a distance within 0.4 Å of the sum of two covalent radii, or 0.3 Å with H.", "binding": "No atom of it is within bonding distance of the surface. It donates 1 hydrogen bond and accepts 1 hydrogen bond.", "hydrogen_bonds_ang": [{"surface O–H···N": 1.58}, {"adsorbate N–H···O": 2.02}], "height_of_its_lowest_N_over_the_outermost_O_ang": 2.06, "its_most_changed_bonds_free_and_adsorbed_ang": {"N–H": [[1.013, 1.018], [1.013, 1.012], [1.013, 1.013]]}, "largest_move_in_the_slab_but_for_H_ang": {"O": 0.37}, "shortest_distance_to_its_periodic_images_ang": 11.46}, "parts_of_the_energy_eV": {"straining_the_slab": 0.36, "straining_the_adsorbate": 0.0, "joining_the_two_in_those_shapes": -0.95}, "rVV10's_term_within_the_whole_eV": -0.08, "bader_charges_e": {"net_on_the_adsorbate's_atoms": 0.09, "at_its_closest_bonds_before_and_after": {"surface H (which had bonds to 1 O)": [0.64, 0.64], "adsorbate N (which had bonds to 3 H)": [-1.05, -1.11], "adsorbate H (which had bonds to 1 N)": [0.35, 0.44], "surface O (which had bonds to 1 H and 1 Si)": [-1.5, -1.51]}}, "dipole_of_the_free_adsorbate_debye": 1.5, "shift_of_the_vacuum_level_on_adsorption_eV": -0.57, "vibrations": {"about": "Harmonic and unscaled. The slab is fixed. Modes against the surface are rough, and those under 100 cm⁻¹ aren't listed.", "free_per_cm": [3594, 3594, 3467, 1668, 1667, 1039], "adsorbed_per_cm": [3596, 3550, 3417, 1677, 1649, 1151, 542, 459, 250, 177, 148], "change_of_zero_point_energy_on_adsorption_eV": 0.1}, "structure": {"about": "In Å, from the slab's nearest atom, with z along the outward normal.", "cell_ang": [[12.878, 0.0, 0.0], [-6.439, 11.153, 0.0], [0.0, 0.0, 26.0]], "adsorbate": ["N -0.98 -0.60 1.09", "H -1.03 -0.10 1.97", "H -1.88 -0.52 0.62", "H -0.83 -1.58 1.31"], "nearest_atoms_of_the_slab": ["H 0.00 0.00 0.00", "O -2.99 -0.28 -1.06", "H -3.35 -1.19 -1.10", "O 0.58 0.40 -0.75", "O -3.45 -2.95 -0.88", "Si -3.49 1.01 -1.87", "H 1.58 -2.75 -1.01", "Si 1.30 -0.58 -1.82", "O 1.99 -1.87 -1.13", "H 0.76 2.04 -0.93", "O -2.17 1.82 -2.35", "O -1.24 -2.86 -2.33", "O -4.37 2.02 -0.92"]}}, "orbital_levels_from_the_vacuum_eV": {"about": "A thin slab's edges differ from a thick crystal's, and may be those of either face. An empty level within 1.2 eV of the vacuum is left out.", "r²SCAN+rVV10": {"clean_slab_over_the_whole_zone": {"highest_filled": -8.37, "lowest_empty": -1.91}, "free_adsorbate": {"highest_filled": -6.49}, "with_the_adsorbate_on_the_mesh": {"highest_filled": -7.52, "lowest_empty": -1.35, "shares_of_those_on_the_adsorbate": [0.58, 0.03]}}, "HSE06": {"clean_slab_over_the_whole_zone": {"highest_filled": -9.29, "lowest_empty": -1.64}, "free_adsorbate": {"highest_filled": -7.36}, "with_the_adsorbate_on_the_mesh": {"highest_filled": -8.34, "shares_of_those_on_the_adsorbate": [0.61]}}}, "runs_below": "They are those on the slab with its adsorbate, and any that ran out of memory. The references' had like inputs, and are left out with their warnings. The first steps were stopped after six on purpose, which the DFT code can call a failure.", "run_times": ["relaxations with a learned potential, and not DFT, 2 runs (151 atoms): 4 to 13 s each on one shared H100.", "anneals by molecular dynamics, and relaxations with a learned potential, and not DFT (151 atoms): 12 s on one shared H100.", "search for poses with the learned potential PET-MAD-S 1.6.0 and D3 (151 atoms): 1,660 s on 16 vCPUs (AMD EPYC).", "r²SCAN+rVV10 first steps from several poses in the DFT code, 3 runs (151 atoms): 97 to 281 s each on 8 vCPUs (AMD EPYC).", "r²SCAN+rVV10 relaxation, 4 runs (151 atoms): 64 to 107 s each on 8 vCPUs (AMD EPYC).", "r²SCAN+rVV10 forces at displaced structures, for vibrations, in the DFT code (151 atoms): 422 s on 8 vCPUs (AMD EPYC).", "r²SCAN+rVV10 single point (151 atoms): 124 s on 8 vCPUs (AMD EPYC).", "rev-vdW-DF2 and RPBE single points (151 atoms): 27 s on 8 vCPUs (AMD EPYC).", "HSE06 single point (151 atoms): 22 s on one H200.", "ωB97M-V single point (151 atoms): 25 s on one H200."]}